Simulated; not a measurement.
{"formula": "Ag2SiAs2", "space_group": "I-42d", "property": "large polarons", "method": {"name": "r²SCAN, by Fröhlich's model and Feynman's solution of it, from the band masses, the Born charges and the vibrations at Γ", "program": "dft", "known_error": "In our tests on six simple semiconductors and halides, the electrons' coupling lay within 20% of the value that follows from measurements in five (listed by Devreese, arXiv:cond-mat/0004497) and was half of it in CuCl (whose measured phonon we took from memory), and holes, edges of d or f bands and compounds of Pb, Bi or Po weren't tested."}, "notes": ["Spin–orbit coupling is left out. Where an edge is made of the levels of As, other than s levels, it can change that carrier's mass severalfold, and the other values change with the mass.", "Masses are in electron masses, at the polar phonons' energy from each band edge, and α is the Fröhlich coupling. The model leaves out short-range forces, which can trap a carrier whatever its α.", "Here k is in the reciprocal vectors of the cell that is given."], "caution": "Some of these results are doubtful; see the notes after them.", "structure": {"cell": {"a": 6.812, "c": 8.878}, "sites": [["Ag", "8d", 0.4434, 0.25, 0.125], ["Si", "4a", 0, 0, 0], ["As", "8d", 0.8255, 0.25, 0.125]], "relaxed_in": "r²SCAN", "starting_structure": "a guess, made by putting other elements into another crystal's structure, and relaxing or resizing it with learned potentials"}, "values": {"electron_frohlich_coupling": null, "electron_polaron_binding_meV": null, "electron_polaron_mass_m_e": null, "hole_frohlich_coupling": null, "hole_polaron_binding_meV": null, "hole_polaron_mass_m_e": null, "mean_longitudinal_polar_phonon_meV": null}, "ground_state": {"method": "r²SCAN", "program": "dft", "energy_above_hull_meV_per_atom": 56, "magnetic_order": "none"}, "notes_on_the_results": {"notes": ["A vibration at Γ is imaginary, at 38i cm⁻¹, so the crystal would distort. That vibration's kinetic energy is 85% Ag and 15% As.", "ε∞ is 14.00. What follows is for the undistorted crystal, and leaves out any vibration that stays imaginary with the long wave's own field. By the others, 1/ε∞ − 1/ε₀, as a mean over directions, is 0.00857. The longitudinal polar modes that screen most lie between 3 and 53 meV. One mean stands for them only roughly. Of all this, only ε∞ counts as a value.", "Electrons, at a point near k = (0, 0, 0.13): the conductivity mass is 0.22, and α uses ⟨√m⟩² = 0.23. Summed over the polar modes, α is 0.11, and with a mean phonon of 22 meV the length √(ħ/2mω) is 27.7 Å. The polaron is bound by 2.5 meV, and its mass is 0.22. At 0.09 Å⁻¹ from this edge the band is still within 0.03 eV of it, where even the heaviest fitted mass would put it 0.08 eV away. So the band is flatter along that way than the model takes it to be, or has another valley there, and these carriers' values are rough. None of these numbers for the electrons counts as a value, since the crystal would distort.", "Holes, at Γ: the conductivity mass is 0.11, and α uses ⟨√m⟩² = 0.14. Summed over the polar modes, α is 0.09, and with a mean phonon of 22 meV the length √(ħ/2mω) is 35.2 Å. The polaron is bound by 2.0 meV, and its mass is 0.11. With the band's anisotropy, the coupling is taken to add to the polaron's mass as α = 0.12 would in a round band. By direction and band, the masses run from about 0.043 to 0.33 or more, so one mass stands for them only roughly. None of these numbers for the holes counts as a value, since the crystal would distort.", "With so narrow a calculated gap, ε∞ and a light band's mass can be far off, and the polarons' values with them.", "The remaining notes are on the crystal's structure and ground state.", "In r²SCAN, a gap as narrow as this crystal's is often half the real one, or less."]}, "run_times": {"this_property": ["r²SCAN DFPT Γ-point phonons, permittivity and Born charges with their ground state (10 atoms, 192 k-points, further k-points of its own for the field's response): 2.2 min on 16 vCPUs (Intel Xeon).", "r²SCAN single point with band energies, 3 runs (10 atoms, 5×5×5 k-mesh): from 16 s (bands at 1 k-point) to 41 s (bands at 50 k-points) on 4 vCPUs (Intel Xeon), summing to 76 s.", "Together these used 41 vCPU-minutes."]}}